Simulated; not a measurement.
{"formula": "Mo4Rh3Pt2", "space_group": "C2/m", "property": "electric field gradients and quadrupole couplings", "method": {"name": "r²SCAN", "program": "dft", "known_error": "These runs use's own PAW data, which differ from the ground state's."}, "notes": ["The gradients are for atoms at rest. Vzz is the tensor's principal value of largest size. A coupling is the size of eQVzz/h, for the isotope's tabulated quadrupole moment Q (Stone, IAEA, INDC(NDS)-0833, 2021). A site's number counts its element's sites in the structure's order.", "Spin–orbit coupling is left out, which can move the gradients at and beside Pt. In our tests it moved some heavy elements' by next to nothing, and Bi's in Bi₂Se₃ by over half.", "We haven't compared a gradient at Pt with measurement, so the known error doesn't cover it."], "caution": "Some of these results are doubtful; see the notes after them.", "values": {"sites": {"Mo1": {"Vzz_1e21_V_per_m2": 1.95, "asymmetry": 0.34, "isotope": "95Mo", "quadrupole_coupling_size_MHz": 1.04, "highest_NQR_line_MHz": 0.305}, "Mo2": {"Vzz_1e21_V_per_m2": -1.79, "asymmetry": 0.5, "isotope": "95Mo", "quadrupole_coupling_size_MHz": 0.955, "highest_NQR_line_MHz": 0.274}, "Rh1": {"Vzz_1e21_V_per_m2": -0.99, "asymmetry": 0.54}, "Rh2": {"Vzz_1e21_V_per_m2": -0.44, "asymmetry": 0.8}, "Pt": {"Vzz_1e21_V_per_m2": 1.67, "asymmetry": 1.0}}}, "structure": {"cell": {"a": 8.829, "b": 3.89, "c": 8.238, "beta": 110.41}, "sites": [["Mo", "4i", 0.0085, 0, 0.3391], ["Mo", "4i", 0.3335, 0, 0.1132], ["Rh", "2a", 0, 0, 0], ["Rh", "4i", 0.3346, 0, 0.4409], ["Pt", "4i", 0.3328, 0, 0.7837]], "relaxed_in": "r²SCAN", "starting_structure": "a calculated one from the Alexandria database"}, "ground_state": {"method": "r²SCAN", "program": "dft", "energy_above_hull_meV_per_atom": 61, "magnetic_order": "none"}, "notes_on_the_results": {"notes": ["By Löwdin's projections in the DFT code, Pt's d orbitals hold 8.80 electrons, and dxy + dx²−y² − (dxz + dyz)/2 − dz² is −0.03, with z along the axis of Vzz. These counts move charge from anions to cations, so they compare only between sites with like neighbours, and to about 0.03 electron. A positive imbalance makes Vzz more positive, but uneven p orbitals, which aren't counted, often outweigh it.", "The gradient at Pt is what is left of large parts that cancel.", "At Mo1, Mo2, Rh1 and Rh2, a coarser mesh of k-points may change the gradient by up to a quarter, or by 0.04 × 10²¹ V/m² where it is small.", "Where the asymmetry is near 1, Vzz's sign and axis say little."]}, "run_times": {"this_property": ["r²SCAN single point with electric field gradients (9 atoms, 3,267 k-points): 53 s on 16 vCPUs (Intel Xeon).", "r²SCAN single point with electric field gradients on a coarser k-mesh as a check (9 atoms, 1,512 k-points): 1.8 min on 4 vCPUs (Intel Xeon).", "r²SCAN single point (9 atoms, 675 k-points): 25 s on 16 vCPUs (Intel Xeon).", "Together these used 28 vCPU-minutes."]}}